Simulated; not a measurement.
{"formula": "Sr2NiCuAl4", "space_group": "Amm2", "property": "plasma frequency and Fermi velocity", "method": {"name": "r²SCAN", "program": "The DFT code and BoltzTraP2 26.3.1", "known_error": "In our tests on 28 metals, its plasma frequencies missed the measured ones by 13% in the median and were mostly too high, most of all in the magnets Fe and FeSn, at 1.7 and 2.6 times the measured."}, "notes": ["BoltzTraP2 interpolated the bands from 1446 irreducible k-points. The sums over the Fermi surface are at 300 K, without spin–orbit coupling. The plasma frequency is Drude's, unscreened. All electrons are taken to have one mean free path λ, which isn't calculated. Correlations that make electrons heavier are left out."], "structure": {"cell": {"a": 7.19, "b": 4.118, "c": 11.485}, "sites": [["Sr", "2a", 0, 0, 0], ["Sr", "2b", 0.5, 0, 0.0878], ["Ni", "2a", 0, 0, 0.2673], ["Cu", "2b", 0.5, 0, 0.8154], ["Al", "4c", 0.182, 0, 0.7274], ["Al", "4c", 0.308, 0, 0.3594]], "relaxed_in": "r²SCAN", "starting_structure": "a calculated one from the Open Quantum Materials Database"}, "values": {"plasma_frequency_eV": 4.23, "rms_fermi_velocity_1e5_m_per_s": 5.65, "resistivity_times_mean_free_path_1e-16_ohm_m2": 16.6, "lowest_plasma_frequency_eV": 3.47, "highest_plasma_frequency_eV": 4.66, "resistivity_times_mean_free_path_along_best_axis_1e-16_ohm_m2": 14.5, "resistivity_times_mean_free_path_along_worst_axis_1e-16_ohm_m2": 20.9}, "ground_state": {"method": "r²SCAN", "program": "dft", "energy_above_hull_meV_per_atom": 10, "magnetic_order": "none"}, "notes_on_the_results": {"notes": ["The plasma frequency is 4.66 eV along b, 4.46 along a and 3.47 along c, with a root mean square of 4.23. On their own k-mesh, these sums have 0.46 states per eV and atom at the Fermi level.", "The resistivity times λ is 14.5 × 10⁻¹⁶ Ω m² along b, 15.6 along a and 20.9 along c, with a harmonic mean of 16.6."]}, "run_times": {"this_property": ["r²SCAN single point with band energies (8 atoms, 300 k-points, bands at 99 k-points): 27 s on 4 vCPUs (AMD EPYC).", "r²SCAN single point with band energies, 6 runs (8 atoms, 300 k-points): from 15 s (bands at 320 k-points) to 34 s (bands at 1,446 k-points) on 16 vCPUs (AMD EPYC), summing to 2.1 min.", "BoltzTraP2, band interpolation and Boltzmann transport, 4 runs (8 atoms): from 6 s (5 bands, 99 irreducible k-points) to 19 s (6 bands, 1,446 irreducible k-points) on 4 vCPUs (AMD EPYC), summing to 40 s.", "Together these used 38 vCPU-minutes."]}}